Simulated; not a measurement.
{"formula": "KTl2MoF6", "space_group": "Fm-3m", "property": "surface energy and band edges", "of": {"face": "(1 1 1)", "termination": "half a plane of K, with Tl at 1.31 Å beneath it as cut"}, "method": {"name": "r²SCAN+U (U = 2.7 eV on Mo) on a slab", "program": "dft"}, "notes": ["Those differ slightly, which adds to the error of any difference between the runs, and can by itself fail a check.", "The cut leaves half of one plane on each side, and a face that ends in a whole plane can have very different values.", "The cut breaks 16.9 Tl–F (3.21 Å) and 8.4 K–F (2.47 Å) bonds per nm², for the two new faces together.", "With a U, the d or f electrons at a face may have several states, and no other was sought.", "The slab is bare and stoichiometric. A learned potential (PET-OMat) chose its cut and starting positions, from which r²SCAN+U relaxed it, with its middle held.", "The values leave out spin–orbit coupling.", "The remaining notes are on the crystal's structure and ground state.", "The gap in r²SCAN+U may be too narrow, but a U on Mo or W can also open a gap in a crystal that is really a metal.", "r²SCAN+U can choose the wrong magnetic order, or give one to a crystal that really has none."], "caution": "Some of these results are doubtful; see the notes after them.", "values": {"surface_energy_J_per_m2": null, "ionisation_energy_eV": null, "electron_affinity_eV": null}, "structure": {"cell": {"a": 9.056}, "sites": [["K", "4a", 0, 0, 0], ["Tl", "8c", 0.25, 0.25, 0.25], ["Mo", "4b", 0.5, 0.5, 0.5], ["F", "24e", 0.2731, 0, 0]], "relaxed_in": "r²SCAN+U (U = 2.7 eV on Mo)", "starting_structure": "a measured one from the Crystallography Open Database", "slab": {"atoms": 60, "thickness_A": 15.7, "surface_cell": {"a": 6.4, "b": 11.09, "gamma": 90.0}}}, "ground_state": {"method": "r²SCAN+U", "program": "dft", "energy_above_hull_meV_per_atom": 14, "magnetic_order": "ferromagnetic", "kind_of_order_is_decided_in_this_method": false}, "notes_on_the_results": {"notes": ["More than 3.5 Å below the face, neighbouring atoms move 1.1 Å against each other as the slab relaxes, so it may no longer be a piece of this crystal. So its figures are unreliable, and none is given as a value.", "The remaining notes are on the crystal's structure and ground state.", "The magnetic order is undecided, since the lowest states are too close to rank with confidence."], "on_the_method": {"known_error": "None applies, since it gives no value."}}, "run_times": {"this_property": ["The learned potential PET-OMat, first guess at the structure, which DFT may not use (10 atoms): 7 s on 4 vCPUs (Intel Xeon).", "The learned potential PET-OMat, screening and relaxations of candidate slabs, 3 runs (at most 96 atoms): from 2.0 min (1 face) to 4.5 min (7 faces) on 16 vCPUs, summing to 9.2 min.", "r²SCAN+U relaxation in a fixed cell, 5 runs (spin-polarised, cell with vacuum): from 42 s (40 atoms, 6 k-points, 6 steps) to 2.3 min (60 atoms, 6 k-points, 10 steps) on 16 vCPUs, summing to 7.0 min.", "r²SCAN+U relaxation in a fixed cell (60 atoms, 4 k-points, spin-polarised, cell with vacuum, 5 steps): 3.4 min on 4 vCPUs (Intel Xeon 6975P-C).", "r²SCAN+U single point, 5 runs (spin-polarised, cell with vacuum): from 41 s (60 atoms, 12 k-points) to 2.3 min (100 atoms, 9 k-points) on 16 vCPUs (AMD EPYC), summing to 5.7 min.", "r²SCAN+U single point, 5 runs (spin-polarised): from 18 s (20 atoms, 54 k-points) to 3.0 min (60 atoms, 9 k-points, cell with vacuum) on 4 vCPUs, summing to 4.8 min.", "r²SCAN+U single point with band energies, 3 runs (spin-polarised, cell with vacuum): from 67 s (60 atoms, 12 k-points, bands at 14 k-points) to 2.7 min (100 atoms, 9 k-points, bands at 12 k-points) on 16 vCPUs (AMD EPYC), summing to 5.2 min.", "r²SCAN+U single point with band energies (10 atoms, 4×4×4 k-mesh, bands at 1 k-point, spin-polarised): 8 s on 4 vCPUs (AMD EPYC).", "HSE06 single point (10 atoms, 4×4×4 k-mesh, spin-polarised): 11 s on 16 vCPUs (AMD EPYC).", "PBEsol+U single point (10 atoms, 16 k-points, spin-polarised): 6 s on 4 vCPUs (AMD EPYC).", "HSE06 single point (10 atoms, 4×4×4 k-mesh, spin-polarised): 26 s on 16 vCPUs (AMD EPYC).", "HSE06 single point (40 atoms, 4 k-points, spin-polarised, cell with vacuum): 95 s on 16 vCPUs (AMD EPYC).", "Together these used 8.4 vCPU-hours.", "These runs were for 3 cuts of its faces together."]}}